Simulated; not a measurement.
{"series": "CCF3*, on the clean faces of conductors", "what_changes": "the face", "about": "These values are gathered from the members' own records, and the series may have further members that aren't given here. A pair of members is compared in the methods that have both. The methods disagree on it if two put it in opposite orders, each by more than any stated margin, and it's otherwise too close to tell if one is within that margin. Signs are counted likewise. A percentage is null where the mean size is within the margin. Agreement between methods doesn't show that they're right.", "quantities": [{"quantity": "the energy of 2 CH4(g) + 3 HF(g) → CCF3* + 5.5 H2(g), in eV", "methods_and_checks": ["Plane-wave PAW DFT. rev-vdW-DF2 made the structures and vibrations, from starts that learned potentials proposed, and r²SCAN+rVV10, optB88-vdW and RPBE are single points on those structures. optB88-vdW is close kin to rev-vdW-DF2, so their agreement shows little, and RPBE has no dispersion, so it binds large fragments too weakly. A star marks what is adsorbed. Each fragment is alone in its cell on a clean face, where a film that grows is crowded and rough. Energies are electronic, with no zero-point energy unless they say so. Against 9 binding energies of H, O and small molecules on Ru, Rh and Ir, derived from measurements, the mean absolute error was 0.33 eV (29% of the mean size) in rev-vdW-DF2, 0.49 (43%) in r²SCAN+rVV10, 0.33 (29%) in optB88-vdW and 0.29 (25%) in RPBE. In rev-vdW-DF2, all of them were too strong. RPBE's error is mostly that of NH₃ and two alkanes, which it binds too weakly or not at all. In rev-vdW-DF2, 7 differences between them of over 0.2 eV (0.61 on average) were 25% off, and 100% had the right sign. So rev-vdW-DF2 missed our pass mark (0.2 eV and 25%, with differences under 50% off and 85% right in sign). Trends between faces are barely tested. No measured case had a halogen, a precursor or a large ligand, or was on Mo or a compound."], "members": [{"member": "Ir(100)", "rev-vdW-DF2": 2.59, "r²SCAN+rVV10": 2.59, "optB88-vdW": 2.58, "RPBE": 3.76}, {"member": "Ir(111)", "rev-vdW-DF2": 2.75, "r²SCAN+rVV10": 2.79, "optB88-vdW": 2.72, "RPBE": 3.89}, {"member": "Rh(100)", "rev-vdW-DF2": 2.67, "r²SCAN+rVV10": 2.68, "optB88-vdW": 2.65, "RPBE": 3.85}], "agreement": {"margin": 0.05, "all methods but RPBE": {"on_each_member's_sign": {"agree": 3, "disagree": 0}, "on_each_pair's_order": {"agree": 3, "disagree": 0}}, "all methods": {"on_each_member's_sign": {"agree": 3, "disagree": 0}, "on_each_pair's_order": {"agree": 2, "disagree": 0, "too_close_to_tell": 1}}, "r²SCAN+rVV10 against rev-vdW-DF2": {"on_each_member's_sign": {"agree": 3, "disagree": 0}, "on_each_pair's_order": {"agree": 3, "disagree": 0}, "mean_difference": 0.0167, "mean_absolute_difference_as_percent_of_the_mean_size": 0.6, "mean_absolute_difference_in_changes_between_members_as_percent_of_their_mean_size": 25.0}, "optB88-vdW against rev-vdW-DF2": {"on_each_member's_sign": {"agree": 3, "disagree": 0}, "on_each_pair's_order": {"agree": 3, "disagree": 0}, "mean_difference": -0.02, "mean_absolute_difference_as_percent_of_the_mean_size": 0.7, "mean_absolute_difference_in_changes_between_members_as_percent_of_their_mean_size": 12.5}, "RPBE against rev-vdW-DF2": {"on_each_member's_sign": {"agree": 3, "disagree": 0}, "on_each_pair's_order": {"agree": 2, "disagree": 0, "too_close_to_tell": 1}, "mean_difference": 1.16, "mean_absolute_difference_as_percent_of_the_mean_size": 43.6, "mean_absolute_difference_in_changes_between_members_as_percent_of_their_mean_size": 25.0}}}]}